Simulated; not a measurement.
{"formula": "ScTi2O5", "space_group": "Cc", "property": "quasiparticle band gap", "method": {"name": "G₀W₀ from HSE06, without phonons or spin–orbit coupling, but for the values that name the coupling", "program": "VASP 6.6.1", "known_error": "In our tests on 15 magnetic insulators of 3d metals, G₀W₀ from HSE06 was within 0.45 eV of the measured gap, mostly an optical one, in five of divalent manganese, and 0.8 to 1.8 eV too wide in the others, but in one more, which r²SCAN leaves nearly without a gap, it was 1.1 eV too narrow."}, "notes": ["The d orbitals of Ti are filled as in the ground state, but neither HSE06 nor G₀W₀ has a U.", "The least direct gap is taken within one spin.", "HSE06 can hold up moments and open a false gap in a compound that is really a metal, as many with one d electron or a mixed valence are.", "VASP gives the quasiparticle levels, in the ground state's magnetic order, and our own scripts extrapolate them in k-points and basis and interpolate them between k-points.", "Coordinates of k are in the reciprocal axes of the conventional cell.", "The remaining notes are on the crystal's structure and ground state.", "r²SCAN+U can choose the wrong magnetic order, or give one to a crystal that really has none.", "A U can give moments to a compound with one d electron that really has none, as it does the metal SrVO₃, and VO₂, whose ions really pair.", "With a U, an order of the d orbitals can distort a crystal far more than it really does."], "caution": "Some of these results are doubtful; see the notes after them.", "structure": {"cell": {"a": 10.246, "b": 5.257, "c": 7.182, "beta": 111.27}, "sites": [["Sc", "4a", 0, 0.0037, 0], ["Ti", "4a", 0.1308, 0.4928, 0.2175], ["Ti", "4a", 0.3664, 0.0014, 0.7769], ["O", "4a", 0.0739, 0.3414, 0.9331], ["O", "4a", 0.1972, 0.1568, 0.6645], ["O", "4a", 0.3073, 0.3276, 0.3299], ["O", "4a", 0.4158, 0.1449, 0.0501], ["O", "4a", 0.493, 0.2875, 0.7489]], "relaxed_in": "r²SCAN+U (U = 1.4 eV on Ti)", "starting_structure": "a calculated one from the Alexandria database"}, "values": {"band_gap_eV": 1.72, "gap_type": null, "valence_top_at": "Γ", "conduction_bottom_at": "zone-boundary point k = (0.5, 0.5, −0.5)", "least_direct_gap_eV": 1.76, "least_direct_gap_at": "Γ", "numerical_error_eV": 0.12, "band_gap_with_spin_orbit_eV": 1.71, "band_gap_in_HSE06_eV": 1.48, "distance_between_the_two_spins'_valence_tops_eV": 3.77, "distance_between_the_two_spins'_conduction_bottoms_eV": 0.0, "quasiparticle_weight_at_valence_top": 0.71, "quasiparticle_weight_at_conduction_bottom": 0.74}, "ground_state": {"method": "r²SCAN+U", "program": "our DFT code", "energy_above_hull_meV_per_atom": 18, "band_gap_eV": 0.71, "magnetic_order": "ferromagnetic"}, "notes_on_the_results": {"notes": ["The valence top is in the majority spin, and the conduction bottom in the other.", "Other k-points, in another valley or along a flat band, lie so near an edge in energy that whether the gap is direct is too close to tell.", "The valence top of the majority spin lies 3.77 eV above the other spin's, and the two spins' conduction bottoms are level. So either spin may have the conduction bottom, whichever is named here.", "By their charge within the atoms' spheres, the states at the top are 70% Ti d and 13% O p, and those at the bottom 68% Ti d. In these runs HSE06's own gap is 1.48 eV. The electrons' permittivity ε∞, in the RPA on HSE06's orbitals, is 4.5 on the finest mesh. The quasiparticles' weights Z are 0.71 at the top and 0.74 at the bottom.", "Convergence: meshes of 4 and 8 k-points, with the screening and the empty bands cut off at 100 eV, put the two edge states 1.71 eV apart. Extrapolating the mesh changes that by 0.00 eV, and extrapolating the basis by +0.02 eV. These steps are numerical, and only their sum is G₀W₀'s gap. The basis's effect was found by G₀W₀ from r²SCAN+U on a coarse mesh, with cutoffs of up to 320 eV, and carried to these states by a fit on their orbitals. The gap's numerical error is about ±0.12 eV, mostly from the basis.", "With spin–orbit coupling and the spins along c, the gap is 1.71 eV. The shifts are those of like states in PBEsol+U, at the edges' k-points and others near them in energy. They are found in a fixed potential, so any reordering of the d orbitals is left out. Self-consistent r²SCAN+U was tried first, but didn't finish, or didn't reach this state or find its like levels.", "The remaining notes are on the crystal's structure and ground state.", "The crystal's relaxation began in space group C2/c with 16 atoms in the primitive cell, and didn't keep that symmetry."]}, "run_times": {"this_property": ["VASP, G₀W₀@HSE06 quasiparticle energies with ground states in r²SCAN+U and HSE06 (16 atoms, 4 k-points, 480 bands, 100 eV screening cutoff, spin-polarised): 18 min on 16 vCPUs (AMD EPYC).", "VASP, G₀W₀@HSE06 quasiparticle energies with ground states in r²SCAN+U and HSE06 (16 atoms, 2×2×2 k-mesh, 480 bands, 100 eV screening cutoff, spin-polarised): 36 min on 32 vCPUs (AMD EPYC).", "VASP, G₀W₀@r²SCAN+U quasiparticle energies with their ground state (16 atoms, 3 k-points, 480 bands, 100 eV screening cutoff, spin-polarised): 4.1 min on 16 vCPUs (AMD EPYC).", "VASP, G₀W₀@r²SCAN+U quasiparticle energies with their ground state, 2 runs (16 atoms, 3 k-points, spin-polarised): 26 min (2,400 bands, 320 eV screening cutoff) and 38 min (1,792 bands, 260 eV screening cutoff) on 32 vCPUs (AMD EPYC).", "VASP, r²SCAN+U band energies with and without spin–orbit coupling, including their ground state, with its SCF unconverged (16 atoms, 3 k-points, spin-polarised): 22 min on 16 vCPUs (AMD EPYC).", "VASP, PBEsol+U band energies with and without spin–orbit coupling, including ground states in r²SCAN+U and PBEsol+U (16 atoms, 3 k-points, spin-polarised): 3.5 min on 16 vCPUs (AMD EPYC).", "Together these used 66 vCPU-hours."]}}